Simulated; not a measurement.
{"formula": "SrAlGe", "space_group": "P6_3/mmc", "property": "plasma frequency and Fermi velocity", "method": {"name": "r²SCAN", "program": "The DFT code and BoltzTraP2 26.3.1", "known_error": "In our tests on 28 metals, its plasma frequencies missed the measured ones by 13% in the median and were mostly too high, most of all in the magnets Fe and FeSn, at 1.7 and 2.6 times the measured."}, "notes": ["BoltzTraP2 interpolated the bands from 2648 irreducible k-points. The sums over the Fermi surface are at 300 K, without spin–orbit coupling. The plasma frequency is Drude's, unscreened. All electrons are taken to have one mean free path λ, which isn't calculated. Correlations that make electrons heavier are left out."], "values": {"plasma_frequency_eV": 3.03, "rms_fermi_velocity_1e5_m_per_s": 4.4, "resistivity_times_mean_free_path_1e-16_ohm_m2": 24.7, "lowest_plasma_frequency_eV": 2.91, "highest_plasma_frequency_eV": 3.25, "resistivity_times_mean_free_path_along_best_axis_1e-16_ohm_m2": 23.8, "resistivity_times_mean_free_path_along_worst_axis_1e-16_ohm_m2": 25.2}, "structure": {"cell": {"a": 4.289, "c": 19.204}, "sites": [["Sr", "2a", 0, 0, 0], ["Sr", "2b", 0, 0, 0.25], ["Al", "4f", "1/3", "2/3", 0.137], ["Ge", "4f", "1/3", "2/3", 0.6146]], "relaxed_in": "r²SCAN", "starting_structure": "a calculated one from the Alexandria database"}, "ground_state": {"method": "r²SCAN", "program": "dft", "energy_above_hull_meV_per_atom": 0, "magnetic_order": "none"}, "notes_on_the_results": {"notes": ["The plasma frequency is 2.91 eV in the ab plane and 3.25 along c, with a root mean square of 3.03. On their own k-mesh, these sums have 0.46 states per eV and atom at the Fermi level.", "The resistivity times λ is 25.2 × 10⁻¹⁶ Ω m² in the ab plane and 23.8 along c, with a harmonic mean of 24.7."]}, "run_times": {"this_property": ["r²SCAN single point with band energies (12 atoms, 162 k-points, bands at 32 k-points): 15 s on 4 vCPUs (AMD EPYC).", "r²SCAN single point with band energies, 11 runs (12 atoms, 162 k-points): from 10 s (bands at 144 k-points) to 35 s (bands at 1,014 k-points) on 16 vCPUs (AMD EPYC), summing to 3.6 min.", "BoltzTraP2, band interpolation and Boltzmann transport, 6 runs (12 atoms): from 3 s (5 bands, 32 irreducible k-points) to 78 s (6 bands, 2,648 irreducible k-points) on 4 vCPUs (AMD EPYC), summing to 1.8 min.", "Together these used 65 vCPU-minutes."]}}